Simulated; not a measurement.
{"formula": "YRh2Zn", "space_group": "P4/mmm", "property": "optical response and colour of a metal", "method": {"name": "r²SCAN", "program": "dft", "known_error": "In our tests on 21 metals, its reflectance near 633 nm missed the measured one by 4 percentage points in the median, but by 19 to 28 in copper, TiN and AuAl₂, and in an earlier test by 38 in VN."}, "notes": ["The spectrum is that of independent particles, without local fields or spin–orbit coupling. The free electrons' damping isn't calculated, but taken as 0.1 eV. The transitions between bands are smeared by 0.1 eV, and their lifetimes, which would smooth peaks and dips, are left out.", "A reflectance is a flat surface's at normal incidence, and the colour is that of its mirror reflection in daylight. They and ε are means over polarisations. The film is free-standing and has that mean ε, and the sunlight is AM1.5G. The sphere is far smaller than the wavelength, and a value for a range is a mean over photon energy. The dip is the lowest clear local minimum from 390 to 750 nm, and its place is only rough.", "The lowest plasmon is taken as the first energy at which ε₁ rises through zero with an ε₂ under 2, or under 5 if that zero is sharp. The strongest peak of energy loss can lie far higher."], "values": {"unscreened_plasma_energy_of_free_electrons_eV": 4.82, "least_unscreened_plasma_energy_over_polarisations_eV": 3.82, "polarisation_of_plasmon_and_onset": "across c", "lowest_plasmon_eV": 6.94, "interband_onset_eV": null, "reflectance_percent": {"450 nm": 52, "550 nm": 50, "633 nm": 51, "650 nm": 54}, "permittivity_at_633_nm": {"ε1": -0.12, "ε2": 19}, "dip_in_reflectance": {"wavelength_nm": 600, "reflectance_percent": 48}, "interband_ε2": {"0.5 eV": 8.4, "0.75 eV": 20, "1 eV": 14, "1.25 eV": 15, "1.5 eV": 24, "2 eV": 17, "3 eV": 16, "5 eV": 12}, "plasmonic_quality_−ε1/ε2_at_633_nm": 0.01, "colour_CIELAB": {"L*": 76, "a*": 0, "b*": -2, "C*": 2}, "sunlight_absorbed_by_an_opaque_piece_percent": 46, "daylight_through_a_10_nm_film_percent": 23, "width_of_hyperbolic_range_eV": 0.0, "absorption_of_a_small_sphere_in_water_um2_per_um3": {"400 to 700 nm": 13, "700 to 1350 nm": 5.2}, "mean_interband_ε2_from_800_to_2500_nm": 17}, "structure": {"cell": {"a": 4.273, "c": 3.564}, "sites": [["Y", "1a", 0, 0, 0], ["Rh", "2e", 0, 0.5, 0.5], ["Zn", "1c", 0.5, 0.5, 0]], "relaxed_in": "r²SCAN", "starting_structure": "a calculated one from the Open Quantum Materials Database"}, "ground_state": {"method": "r²SCAN", "program": "dft", "energy_above_hull_meV_per_atom": 14, "magnetic_order": "none"}, "notes_on_the_results": {"notes": ["The free electrons' plasma energy is 4.82 eV (5.2 across c and 3.8 along c). The plasmon is given for light polarised across c, where the crystal conducts best. That polarisation's ε₁ first rises through zero at 1.16 eV, but with an ε₂ of 18 that is too damped to count as a plasmon. The lowest zero that is sharp, or has little loss, is the plasmon at 6.94 eV. By axis, the lowest plasmons are: 6.94 eV (a zero at 1.16 eV is too damped) across c and none under 8 eV (a zero at 0.60 eV is too damped) along c.", "Up to 8 eV, the mean ε₂ of the transitions between bands has local peaks of 19 at 0.8 eV, 35 at 1.7 eV and 15 at 4.4 eV. For light polarised across c, the ε₂ of the transitions between bands is already over 1 at 0.3 eV, the lowest energy that is looked at, so no onset is given. A clear window, in which it stays under 1 just above the plasmon, is looked for only where the plasmon lies under 5 eV.", "At 633 nm, by axis, ε is 3.1 + 15i across c and −6.6 + 27i along c. Depending on the polarisation, it reflects 45% across c and 63% along c, a contrast of 18 points.", "Between 0.5 and 5 eV, a small sphere of it in water absorbs with its most prominent peak at 3.56 eV, where its cross-section for each volume is 32 μm² per μm³ and ε is 0.56 + 9.7i for the polarisation that absorbs most. By 5 eV that cross-section has risen further, to 43. The sphere's plasmon needs ε₁ near −3.5 and a small ε₂.", "From 0.60 eV to 1.16 eV, ε₁ is negative for one polarisation and positive for another, and that is the widest of several such stretches. But to count as hyperbolic it has to be larger in size than ε₂ in both, and no such range is 0.05 eV wide. Within that stretch it comes nearest at 0.87 eV, where ε is −17 + 20i across c and 14 + 17i along c."]}, "run_times": {"this_property": ["r²SCAN single point with independent-particle optics (4 atoms, 864 k-points, 65 bands, k·p interpolation between the k-points): 49 s on 4 vCPUs (AMD EPYC)."]}}